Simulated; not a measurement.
{"material": "amorphous SiO₂/largely crystalline HfO₂ with an oxide layer of 75% Lu and 25% Nb", "family": "dipole layers between amorphous silica and largely crystalline hafnia", "design": {"dopant": "Lu", "codopant": "Nb", "share": 25}, "added_cations_1e14_per_cm2": {"Lu": 5.44, "Nb": 1.81}, "method": "Learned potentials made this structure. NEP89 quenched the two films, and PET-MAD relaxed them, and then, with every mass set to 25 u, melted the middle of the stack at 5000 K, held it at 3200 K for 4.5 ps, cooled it to 1400 K in 9 ps and then to 100 K, and relaxed it. r²SCAN at 500 eV (PAW, Γ point, dipole correction) then relaxed it for up to 12 steps, towards 0.12 eV/Å. Atoms tagged 0 stayed where the potentials put them, and those tagged 2 moved as one body. The undoped stacks' and crystalline oxides' values were calculated beforehand in the DFT code, with the same PAW files. A threshold shift is the vacuum step of a blank, which is the same stack with a layer of HfO₂, less this stack's.", "check_against_measurements": "This method missed its check: for six elements, differences between mean shifts were 0.32 V off, where 0.25 was allowed and predicting no change gives 0.44. That supports a large change's direction, and not its size. The other quantities are unchecked. No measured shift was compared for Lu. No measured shift was compared for Nb.", "limits": "There is no silicon channel, gate metal or fixed charge, and the layer was put at the interface by hand. The potentials have no explicit long-range electrostatics. PET-MAD's energies favour large dipoles more than r²SCAN's do, so it probably exaggerates differences between layers. The slab's free faces can set its gap. The melt's height is fixed by an assumed volume for each oxide, which the added thickness mostly repeats.", "note": "This is one small glass. Its step scatters from glass to glass by 0.6 to 1.2 V, depending on the layer, so only the mean of many is a prediction. A state's shares are as the DFT code divides it among the atoms, and another division would give other shares.", "zero_of_the_shifts": "The blank only adds HfO₂ to HfO₂, which should shift nothing, yet its vacuum step lies 0.26 ± 0.05 V from that of the stack with no layer, for an unknown cause. So the zero of these shifts is unsure by about that much, and those from the blank were mostly more negative than the measured ones. This layer's mean shift is negative from the blank and positive from the stack with no layer, so the calculation doesn't show which way it moves a threshold.", "threshold_shift_of_all_cells_V": {"mean": -0.088, "standard_error": 0.078, "cells": 126, "mean_from_the_stack_with_no_layer": 0.186}, "r2SCAN": {"vacuum_step_hafnia_less_silica_eV": -2.416, "slab_gap_eV": 3.155, "highest_filled_state_shares": {"Si": 0.03, "O": 0.96, "Hf": 0.0, "Lu": 0.01, "Nb": 0.0}, "lowest_empty_state_shares": {"Si": 0.0, "O": 0.34, "Hf": 0.02, "Lu": 0.03, "Nb": 0.61}, "threshold_shift_V": 0.575, "largest_force_left_eV_per_angstrom": 0.084, "dopants": {"Lu": {"effective_coordination_number": 5.06, "oxygen_bond_angstrom": 2.204, "share_of_its_oxygens_on_Si": 0.39, "share_of_its_oxygens_on_Hf": 0.43}, "Nb": {"effective_coordination_number": 4.28, "oxygen_bond_angstrom": 1.908, "share_of_its_oxygens_on_Si": 0.11, "share_of_its_oxygens_on_Hf": 0.44}}, "Si_O_Si_bridges": 43, "oxygens_on_one_Si": 10, "O_O_bonds": 0}, "structure_from_the_learned_potentials": {"cell_angstrom": [10.5, 10.5, 29.0], "elements": "Si O O O O Si Si O O O Si O Si O O Si Si O Si Si O O O O O O O Si O O Si O O O O O O O Si O Si Si O O Si O Si O O O O Si O O O O Si O O O Si O O Si O O Si O O Si Si Si O O O O Hf O O Hf Hf O O O O O Hf O O O O O Hf O O O Hf O O O O O O Hf O O Hf Hf Hf O O O O O Hf O O Hf Hf Hf O O Hf O O Hf O O O O Hf Hf O O Hf O Hf O Hf Hf O Hf Hf O Lu O O O O O O Lu O Nb O O O O Nb O Lu O O Lu Lu Lu", "tags": "1111101001001000110101010100110100111100100110101001001000011110010110111121112112111211121211222122111121221212211111122222212121221122221222221111111111111111111111", "positions_angstrom": [[0.018, 4.467, 10.583], [6.974, 8.854, 12.249], [2.451, 8.677, 11.205], [9.171, 7.846, 13.095], [7.303, 6.12, 12.424], [1.683, 9.349, 5.825], [9.225, 6.766, 9.56], [3.358, 4.165, 8.421], [4.925, 0.256, 5.583], [8.282, 7.738, 10.45], [9.61, 0.079, 6.009], [5.833, 0.377, 8.049], [4.943, 2.908, 10.634], [0.012, 7.313, 8.701], [5.95, 8.423, 5.253], [5.747, 9.278, 8.319], [7.977, 2.762, 9.817], [4.014, 4.114, 11.296], [7.364, 8.308, 6.097], [5.066, 1.101, 13.181], [2.105, 6.207, 7.668], [9.013, 5.388, 18.411], [8.967, 1.576, 5.831], [9.354, 10.437, 13.785], [4.511, 8.769, 7.374], [5.582, 9.178, 9.928], [7.072, 8.589, 7.681], [4.584, 9.181, 5.78], [9.231, 3.813, 9.826], [1.882, 0.737, 12.122], [1.116, 0.447, 8.13], [5.41, 2.084, 11.93], [8.209, 4.13, 6.522], [3.106, 8.949, 5.102], [5.558, 5.445, 18.261], [5.02, 4.991, 13.506], [6.368, 3.313, 9.901], [4.102, 1.794, 14.281], [8.014, 2.541, 6.753], [8.266, 6.064, 8.422], [7.959, 7.57, 12.046], [0.682, 6.831, 7.297], [0.907, 7.991, 6.218], [0.036, 9.472, 11.622], [5.532, 9.055, 11.557], [1.533, 2.036, 8.115], [10.128, 9.154, 13.136], [8.243, 2.182, 8.325], [2.796, 6.194, 12.354], [2.145, 10.183, 7.137], [6.48, 2.259, 6.346], [1.501, 10.013, 11.162], [10.131, 0.107, 7.567], [10.202, 5.732, 6.641], [8.181, 1.788, 11.07], [7.892, 6.78, 5.928], [8.597, 5.654, 6.872], [3.987, 2.076, 7.155], [8.492, 9.428, 5.69], [9.881, 5.95, 10.814], [3.616, 4.824, 12.708], [3.462, 6.59, 9.849], [1.383, 4.823, 9.766], [5.31, 1.259, 6.787], [0.48, 10.253, 5.131], [3.854, 2.083, 9.726], [3.064, 2.584, 8.353], [1.338, 10.427, 9.618], [4.765, 7.667, 11.83], [2.675, 5.5, 8.988], [3.293, 7.32, 11.293], [6.628, 5.364, 13.703], [0.231, 4.018, 16.42], [0.213, 9.443, 16.474], [1.976, 9.266, 22.084], [6.461, 1.082, 14.036], [7.134, 9.308, 18.395], [3.736, 0.141, 20.268], [8.975, 9.266, 22.083], [3.679, 9.402, 18.663], [1.982, 6.724, 19.71], [3.727, 8.94, 23.897], [3.646, 7.932, 20.041], [2.029, 5.441, 18.083], [0.162, 0.149, 20.194], [1.972, 1.293, 21.883], [0.282, 4.124, 18.537], [8.996, 8.24, 18.343], [3.714, 5.36, 20.14], [5.475, 4.014, 22.083], [9.892, 2.716, 14.31], [8.976, 4.018, 22.086], [5.427, 6.774, 19.803], [7.246, 0.149, 20.164], [3.725, 1.247, 23.837], [0.224, 6.499, 23.848], [3.727, 10.379, 22.366], [5.541, 2.83, 17.998], [7.226, 6.498, 23.842], [1.977, 4.018, 22.081], [0.353, 5.38, 20.202], [7.275, 2.67, 19.916], [7.292, 3.848, 13.988], [5.535, 1.495, 19.731], [0.228, 3.688, 23.896], [5.214, 8.016, 18.031], [5.475, 7.794, 23.473], [0.225, 10.381, 22.367], [7.279, 4.181, 18.556], [7.224, 3.688, 23.898], [0.198, 2.644, 19.936], [0.225, 8.942, 23.896], [8.973, 1.294, 21.886], [7.107, 7.88, 19.897], [3.804, 4.054, 18.457], [3.833, 2.629, 19.953], [5.365, 0.069, 18.293], [8.968, 1.487, 19.719], [8.969, 6.832, 19.784], [8.975, 7.794, 23.474], [8.977, 6.545, 21.889], [3.727, 6.498, 23.845], [5.475, 2.542, 23.472], [5.473, 1.293, 21.886], [0.225, 1.248, 23.839], [2.015, 1.572, 19.771], [7.224, 8.939, 23.897], [2.033, 0.148, 18.35], [5.473, 6.541, 21.889], [0.336, 7.892, 19.964], [8.976, 2.543, 23.472], [1.975, 7.795, 23.477], [4.763, 10.197, 12.412], [7.182, 5.405, 20.244], [0.226, 5.133, 22.374], [5.476, 9.264, 22.081], [3.726, 5.132, 22.372], [7.226, 1.247, 23.844], [0.215, 9.383, 18.558], [7.226, 5.13, 22.371], [1.974, 6.545, 21.892], [1.976, 2.543, 23.469], [7.227, 10.381, 22.37], [3.725, 3.689, 23.897], [8.762, 10.27, 15.886], [0.384, 3.56, 11.835], [2.055, 2.965, 18.231], [9.044, 2.924, 18.003], [0.965, 8.765, 14.034], [4.08, 4.427, 16.362], [1.998, 8.18, 17.928], [5.115, 6.52, 16.357], [7.185, 9.191, 16.459], [1.4, 8.055, 15.757], [7.356, 4.243, 16.476], [6.589, 6.347, 14.964], [8.942, 0.208, 18.133], [7.988, 1.772, 15.872], [8.961, 3.363, 15.907], [3.098, 7.092, 15.63], [5.754, 2.75, 15.544], [0.47, 6.574, 15.734], [2.557, 4.114, 13.752], [2.093, 5.017, 15.733], [8.218, 1.84, 13.1], [1.32, 2.422, 13.19]]}, "structure_after_r2SCAN": {"cell_angstrom": [10.5, 10.5, 29.0], "elements": "Si O O O O Si Si O O O Si O Si O O Si Si O Si Si O O O O O O O Si O O Si O O O O O O O Si O Si Si O O Si O Si O O O O Si O O O O Si O O O Si O O Si O O Si O O Si Si Si O O O O Hf O O Hf Hf O O O O O Hf O O O O O Hf O O O Hf O O O O O O Hf O O Hf Hf Hf O O O O O Hf O O Hf Hf Hf O O Hf O O Hf O O O O Hf Hf O O Hf O Hf O Hf Hf O Hf Hf O Lu O O O O O O Lu O Nb O O O O Nb O Lu O O Lu Lu Lu", "tags": "1111101001001000110101010100110100111100100110101001001000011110010110111121112112111211121211222122111121221212211111122222212121221122221222221111111111111111111111", "positions_angstrom": [[0.036, 4.448, 10.587], [7.022, 8.793, 12.265], [2.54, 8.621, 11.171], [9.229, 7.724, 13.046], [7.348, 6.034, 12.326], [1.683, 9.349, 5.825], [9.236, 6.751, 9.55], [3.358, 4.165, 8.421], [4.925, 0.256, 5.583], [8.301, 7.733, 10.427], [9.61, 0.079, 6.009], [5.833, 0.377, 8.049], [4.962, 2.861, 10.616], [0.012, 7.313, 8.701], [5.95, 8.423, 5.253], [5.747, 9.278, 8.319], [7.99, 2.714, 9.825], [4.095, 4.11, 11.268], [7.364, 8.308, 6.097], [5.055, 1.01, 13.156], [2.105, 6.207, 7.668], [9.187, 5.152, 18.293], [8.967, 1.576, 5.831], [9.468, 10.295, 13.705], [4.511, 8.769, 7.374], [5.608, 9.16, 9.931], [7.072, 8.589, 7.681], [4.584, 9.181, 5.78], [9.24, 3.762, 9.885], [1.932, 0.618, 12.109], [1.116, 0.447, 8.13], [5.355, 2.003, 11.914], [8.209, 4.13, 6.522], [3.106, 8.949, 5.102], [5.734, 5.206, 18.158], [5.139, 4.902, 13.505], [6.393, 3.266, 9.923], [4.085, 1.663, 14.273], [8.014, 2.541, 6.753], [8.266, 6.064, 8.422], [7.994, 7.503, 12.009], [0.682, 6.831, 7.297], [0.907, 7.991, 6.218], [0.101, 9.333, 11.528], [5.588, 8.989, 11.55], [1.533, 2.036, 8.115], [10.218, 9.004, 13.04], [8.243, 2.182, 8.325], [2.89, 6.155, 12.374], [2.145, 10.183, 7.137], [6.48, 2.259, 6.346], [1.558, 9.924, 11.112], [10.131, 0.107, 7.567], [10.202, 5.732, 6.641], [8.186, 1.679, 11.03], [7.892, 6.78, 5.928], [8.597, 5.654, 6.872], [3.987, 2.076, 7.155], [8.492, 9.428, 5.69], [9.883, 5.926, 10.809], [3.725, 4.786, 12.689], [3.516, 6.546, 9.842], [1.384, 4.833, 9.762], [5.31, 1.259, 6.787], [0.48, 10.253, 5.131], [3.844, 2.069, 9.724], [3.064, 2.584, 8.353], [1.384, 10.404, 9.599], [4.854, 7.582, 11.806], [2.675, 5.5, 8.988], [3.372, 7.263, 11.284], [6.773, 5.241, 13.622], [0.38, 3.831, 16.308], [0.42, 9.258, 16.381], [2.168, 9.018, 21.959], [6.465, 1.029, 13.988], [7.318, 9.067, 18.288], [3.924, -0.106, 20.144], [9.167, 9.018, 21.958], [3.863, 9.153, 18.539], [2.159, 6.495, 19.592], [3.918, 8.692, 23.772], [3.836, 7.694, 19.927], [2.206, 5.2, 17.977], [0.357, -0.091, 20.078], [2.164, 1.045, 21.758], [0.448, 3.876, 18.422], [9.184, 8.0, 18.234], [3.896, 5.12, 20.028], [5.667, 3.766, 21.958], [10.002, 2.548, 14.202], [9.168, 3.77, 21.961], [5.613, 6.537, 19.686], [7.433, -0.098, 20.043], [3.917, 0.999, 23.712], [0.416, 6.251, 23.722], [3.919, 10.131, 22.241], [5.696, 2.589, 17.88], [7.418, 6.25, 23.717], [2.168, 3.77, 21.956], [0.536, 5.136, 20.078], [7.443, 2.422, 19.794], [7.452, 3.736, 13.88], [5.708, 1.249, 19.604], [0.42, 3.44, 23.771], [5.417, 7.78, 17.922], [5.667, 7.546, 23.348], [0.416, 10.133, 22.242], [7.452, 3.946, 18.445], [7.416, 3.44, 23.773], [0.373, 2.401, 19.816], [0.416, 8.694, 23.771], [9.165, 1.046, 21.761], [7.296, 7.633, 19.789], [3.967, 3.821, 18.361], [4.011, 2.388, 19.84], [5.546, -0.172, 18.178], [9.148, 1.254, 19.598], [9.156, 6.591, 19.663], [9.167, 7.546, 23.348], [9.168, 6.297, 21.764], [3.919, 6.25, 23.72], [5.667, 2.294, 23.347], [5.665, 1.045, 21.761], [0.417, 1.0, 23.714], [2.192, 1.328, 19.644], [7.416, 8.691, 23.772], [2.226, -0.088, 18.232], [5.665, 6.293, 21.764], [0.514, 7.652, 19.87], [9.167, 2.295, 23.347], [2.166, 7.547, 23.351], [4.785, 10.09, 12.426], [7.37, 5.158, 20.129], [0.418, 4.885, 22.248], [5.668, 9.016, 21.956], [3.918, 4.884, 22.246], [7.418, 0.999, 23.718], [0.407, 9.137, 18.454], [7.418, 4.882, 22.246], [2.166, 6.297, 21.767], [2.168, 2.295, 23.344], [7.419, 10.133, 22.244], [3.917, 3.441, 23.771], [8.964, 10.096, 15.811], [0.476, 3.542, 11.819], [2.228, 2.723, 18.115], [9.208, 2.696, 17.882], [1.07, 8.6, 13.905], [4.241, 4.229, 16.271], [2.164, 7.934, 17.848], [5.293, 6.299, 16.238], [7.376, 9.014, 16.36], [1.587, 7.902, 15.597], [7.479, 4.047, 16.379], [6.814, 6.209, 14.893], [9.142, -0.018, 18.027], [8.148, 1.588, 15.748], [9.097, 3.19, 15.783], [3.276, 6.927, 15.549], [5.816, 2.626, 15.492], [0.638, 6.431, 15.62], [2.686, 4.032, 13.709], [2.233, 4.873, 15.682], [8.281, 1.66, 13.052], [1.433, 2.344, 13.122]]}, "run_times": ["melt and quench of 2 cells with the learned potential PET-MAD, 64 runs (166 atoms): 3,004 to 6,030 s each on 4 vCPUs (AMD EPYC).", "r²SCAN relaxation, 127 runs (166 atoms): 113 to 1,209 s each on 16 vCPUs (AMD EPYC, Intel Xeon).", "HSE06 single point, 4 runs (166 atoms): 428 to 587 s each on 16 vCPUs (AMD EPYC)."]}